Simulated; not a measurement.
{"formula": "Na2YNpSe4", "space_group": "P2/m", "property": "relaxed structure and formation energy", "method": {"name": "r²SCAN+rVV10", "program": "dft", "known_error": "On compounds of Pa to Cm in our tests, with or without rVV10, it missed over 50 measured formation enthalpies by 0.07 to 0.08 eV per atom and 147 volumes by 2.2% on average."}, "notes": ["A learned potential took the relaxation's first steps, and DFT finished it. No distortion of lower symmetry was looked for, except any that an order of spins or orbitals brings, so the crystal may be unstable against one.", "The values with spin–orbit coupling rest on a further run, with no atom moved and the spins started along c. All the others leave it out. With Pa to Cm we haven't tested the coupling's effect on the formation energy against measurement, and it can differ much between functionals and between programs.", "The hull is built from a list of measured and predicted phases of these elements, in the same method. Most of those were relaxed by a learned potential and then loosely by DFT, which in a few left the potential's cell as it was.", "In our tests the cohesive energies of 22 transition metals missed by 0.4 eV per atom on average, and a compound carries its elements' errors in proportion.", "In our tests the cohesive energies of Th to Cm missed by up to 1 eV per atom.", "A label such as Na1 counts that element's sites, in the structure's order.", "The formation energy is relative to bcc Na, hcp Y (ferromagnetic in r²SCAN+rVV10, unlike the real metal; the moments lower that metal by about 40 meV per Y atom), α-Np and trigonal Se.", "Our list of phases has no other structure of this formula, so none was compared.", "A partly filled 5f shell has several states in r²SCAN, and a calculation can end in one that is up to 0.1 eV per atom above the lowest, with another gap and another ranking of the magnetic orders.", "The moments on neptunium are the spins alone, without the orbital moment, which opposes the spin and is usually as large or larger. The real moments on neptunium, and their order, may be quite different, or they may vanish.", "Neptunium has no stable isotope, so this crystal is radioactive.", "With spin–orbit coupling a gap in r²SCAN+rVV10 is usually too narrow, so it needn't be nearer the real one than the gap without.", "r²SCAN+rVV10 can choose the wrong magnetic order, or give one to a crystal that really has none."], "caution": "Some of these results are doubtful; see the notes after them.", "values": {"formation_energy_eV_per_atom": -1.861, "energy_above_hull_meV_per_atom": 3, "cohesive_energy_eV_per_atom": 4.65, "band_gap_eV": 0.76, "gap_is_direct": true, "least_direct_gap_eV": 0.76, "density_g_per_cm3": 5.51, "volume_Å3_per_atom": 25.89, "magnetic_order": "antiferromagnetic", "kind_of_order_is_decided_in_this_method": false, "net_moment_μB_per_formula_unit": 0.0, "formation_energy_with_spin_orbit_eV_per_atom": -1.836, "band_gap_with_spin_orbit_eV": 0.61, "dimensions_of_bonding": 3, "is_polar": false, "nearest_neighbours_Å": {"Y–Se": 2.87, "Np–Se": 2.93, "Na–Se": 2.99}, "neighbours": {"Na1": "6 Se at 2.99 Å [NaSe₆ octahedron, angles 87 to 93°]", "Na2": "6 Se (4 at 3.04 and 2 at 3.05 Å) [NaSe₆ octahedron, angles 87 to 93°]", "Y": "6 Se (2 at 2.87 and 4 at 2.88 Å) [YSe₆ octahedron]", "Np": "6 Se at 2.93 Å [NpSe₆ octahedron, angles 87 to 93°]", "Se1": "2 Y at 2.88 Å, 1 Np at 2.93 Å and 3 Na (1 at 2.99 and 2 at 3.04 Å)", "Se2": "1 Y at 2.87 Å, 2 Np at 2.93 Å and 3 Na (2 at 2.99 and 1 at 3.05 Å)"}, "lowest_mixture_of_other_formulas": [{"formula": "NaNpSe2", "space_group": "R-3m", "share_of_atoms": 0.5, "formation_energy_eV_per_atom": -1.734, "structure_is_from": "OQMD"}, {"formula": "NaYSe2", "space_group": "R-3m", "share_of_atoms": 0.5, "formation_energy_eV_per_atom": -1.995, "structure_is_from": "the Materials Project"}], "energy_above_that_mixture_meV_per_atom": 3}, "structure": {"cell": {"a": 7.244, "b": 4.177, "c": 7.26, "beta": 109.43}, "sites": [["Na", "1a", 0, 0, 0], ["Na", "1e", 0.5, 0.5, 0], ["Y", "1f", 0, 0.5, 0.5], ["Np", "1g", 0.5, 0, 0.5], ["Se", "2m", 0.2391, 0, 0.7345], ["Se", "2n", 0.248, 0.5, 0.2632]], "relaxed_in": "r²SCAN+rVV10", "before_relaxation": {"source": "a calculated one from the Alexandria database", "space_group": "P2/m", "cell": {"a": 7.248, "b": 4.179, "c": 7.397, "beta": 109.17}, "sites": [["Na", "1a", 0, 0, 0], ["Na", "1e", 0.5, 0.5, 0], ["Y", "1f", 0, 0.5, 0.5], ["Np", "1g", 0.5, 0, 0.5], ["Se", "2m", 0.2405, 0, 0.7313], ["Se", "2n", 0.254, 0.5, 0.2696]]}}, "notes_on_the_results": {"notes": ["The lowest orders lie so close that the rougher and the final runs rank them differently, so the kind of order isn't decided.", "Through its 6 Se, Na1 shares edges with 6 Na, 4 Y and 2 Np, and corners with 6 Np. Through its 6 Se, Na2 shares edges with 6 Na, 2 Y and 4 Np, and corners with 6 Y. Through its 6 Se, Y shares edges with 6 Na, 2 Y and 4 Np, and corners with 6 Na. Through its 6 Se, Np shares edges with 6 Na, 4 Y and 2 Np, and corners with 6 Na.", "Its gap is called direct or indirect in the zone of the magnetic cell, which is twice as large as the crystal's primitive cell and folds its bands. r²SCAN puts the filled 5f levels of neptunium too high and the empty ones too low, so the real gap may be much wider than r²SCAN's.", "Spin–orbit coupling changes the gap by at most a third, and on average narrows the direct gaps by under a third of the least one, so the bands are taken not to be inverted by it."]}, "run_times": {"relaxation_and_ground_state": ["The learned potential PET-OMat, first guess at the structure, which DFT may not use (8 atoms): 8 s on 4 vCPUs (AMD EPYC).", "r²SCAN+rVV10 single point, 9 runs (8 atoms, spin-polarised): from 47 s (72 k-points, light settings) to 3.4 min (48 k-points) on 4 vCPUs (Intel Xeon), summing to 11 min.", "r²SCAN+rVV10 single point, 12 runs (spin-polarised): from 13 s (16 atoms, 30 k-points, light settings) to 2.3 min (16 atoms, 112 k-points) on 16 vCPUs, summing to 9.8 min.", "r²SCAN+rVV10 relaxation, 2 runs (spin-polarised): 2.0 min (8 atoms, 96 k-points, 6 steps) and 3.8 min (16 atoms, 48 k-points, 2 steps) on 16 vCPUs (Intel Xeon).", "r²SCAN+rVV10 single point with band energies, 3 runs (16 atoms, spin-polarised): from 2.6 min (112 k-points, bands at 120 k-points) to 3.9 min (112 k-points, bands at 10 k-points) on 16 vCPUs, summing to 9.2 min.", "r²SCAN+rVV10+SOC single point with band energies, 2 runs (16 atoms, 30 k-points): 12 min (bands at 9 k-points) and 42 min (with a search for the band edges over many further k-points) on 16 vCPUs (Intel Xeon).", "Together these used 22 vCPU-hours."]}}